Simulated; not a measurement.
{"formula": "Ca2Ni2Sn", "space_group": "Immm", "property": "Bader charges", "method": {"name": "r²SCAN, with Bader's analysis of the density", "program": "our DFT code", "known_error": "In our tests on over 100 crystals, our DFT code's and VASP's mean charges of an element differed by 0.01 e in the median, and by about 0.3 e at most, in perchlorates, where our DFT code's match a calculation with all the electrons."}, "notes": ["A Bader charge is not an oxidation state: in a salt it's usually smaller, and in an alloy it also counts how the atoms share the space.", "Our own script averages the atoms' charges, and gives any maximum of the density on a bond between two like atoms of a non-metal or metalloid to those atoms.", "Electrons between the atoms, as in an electride, count as an atom's unless the density has a maximum there.", "The values leave out spin–orbit coupling."], "caution": "The crystal's structure or ground state is in some doubt; see the notes after the results.", "values": {"mean_charges_e": {"Ca": 1.32, "Ni": -0.88, "Sn": -0.87}, "mean_basin_volumes_Å3": {"Ca": 14.4, "Ni": 21.6, "Sn": 31.2}}, "structure": {"cell": {"a": 4.232, "b": 5.463, "c": 8.931}, "sites": [["Ca", "4i", 0, 0, 0.3001], ["Ni", "4g", 0, 0.2768, 0], ["Sn", "2b", 0, 0.5, 0.5]], "relaxed_in": "r²SCAN", "starting_structure": "a calculated one from the Alexandria database"}, "ground_state": {"method": "r²SCAN", "program": "our DFT code", "energy_above_hull_meV_per_atom": 103, "magnetic_order": "none"}, "notes_on_the_results": {"notes": ["The remaining notes are on the crystal's structure and ground state.", "Another structure of this formula, one from Alexandria in space group C2/c, lies 9 meV per atom below the crystal."]}, "run_times": {"this_property": ["Our DFT code, r²SCAN single point with Bader charges (5 atoms, 864 k-points): 41 s on 4 vCPUs (Intel Xeon)."]}}